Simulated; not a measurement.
{"formula": "C9H10BrNO4S", "space_group": "P-1", "property": "relaxed structure and formation energy", "method": {"name": "r²SCAN+rVV10", "program": "dft", "known_error": "On molecular and organic crystals with hydrogen in our tests, none with a Hubbard U, it put 14 formation energies 0.1 eV per atom below their measured enthalpies, and made volumes 5% too small, on average. Its competing phases and elements may have used any of our builds. Put on one zero, their energies agreed within 0.13 meV per atom in nine of ten, but about one magnetic run in fifty ended in another state."}, "notes": ["The hull is built from a list of measured and predicted phases of these elements, in the same method. Most of those were relaxed by a learned potential and then loosely by DFT, which in a few left the potential's cell as it was.", "The formation energy leaves out zero-point energy, which matters with so much hydrogen, and in our tests those of compounds rich in N–H bonds lay 0.06 to 0.19 eV per atom below their measured enthalpies.", "The cohesive energy is relative to free atoms, and not to free molecules.", "An organic compound can lie far above the hull and still keep, since its bonds change only over high barriers.", "The groups are judged by their atoms' distances, and leave out bonds to metals.", "A label such as C1 counts that element's sites, in the structure's order.", "The formation energy is relative to graphite, H₂ molecules, O₂ molecules, N₂ molecules, orthorhombic S₈ and solid Br₂.", "Our list of phases has no other structure of this formula, so none was compared.", "In a crystal of molecules, the gap in r²SCAN+rVV10 was typically 35 to 45% narrower than by G₀W₀ in our tests."], "structure": {"cell": {"a": 5.954, "b": 6.741, "c": 13.806, "alpha": 85.89, "beta": 80.3, "gamma": 84.91}, "sites": [["C", "2i", 0.0281, 0.1711, 0.1416], ["C", "2i", 0.0599, 0.8433, 0.2208], ["C", "2i", 0.137, 0.0336, 0.2014], ["C", "2i", 0.1226, 0.2125, 0.8194], ["C", "2i", 0.158, 0.8848, 0.8957], ["C", "2i", 0.1853, 0.3301, 0.5612], ["C", "2i", 0.2344, 0.0745, 0.8781], ["C", "2i", 0.299, 0.2287, 0.4702], ["C", "2i", 0.3707, 0.7844, 0.6511], ["H", "2i", 0.0846, 0.3201, 0.1268], ["H", "2i", 0.0824, 0.8566, 0.4353], ["H", "2i", 0.1792, 0.3614, 0.8044], ["H", "2i", 0.1927, 0.4905, 0.5462], ["H", "2i", 0.2773, 0.0755, 0.2343], ["H", "2i", 0.1939, 0.7546, 0.6519], ["H", "2i", 0.2885, 0.2862, 0.6192], ["H", "2i", 0.3791, 0.1144, 0.9086], ["H", "2i", 0.3895, 0.9437, 0.6515], ["H", "2i", 0.436, 0.7064, 0.7138], ["O", "2i", 0.1396, 0.4765, 0.2856], ["O", "2i", 0.2173, 0.1013, 0.4324], ["O", "2i", 0.4173, 0.7247, 0.3002], ["O", "2i", 0.5026, 0.2955, 0.438], ["N", "2i", 0.0509, 0.7211, 0.4137], ["S", "2i", 0.1861, 0.6754, 0.3038], ["Br", "2i", 0.3178, 0.6913, 0.9711]], "relaxed_in": "r²SCAN+rVV10", "before_relaxation": {"source": "a measured one from the Crystallography Open Database", "space_group": "P-1", "cell": {"a": 6.045, "b": 7.037, "c": 13.87, "alpha": 83.87, "beta": 81.19, "gamma": 87.03}, "sites": [["C", "2i", 0.0151, 0.182, 0.1418], ["C", "2i", 0.0381, 0.8637, 0.2196], ["C", "2i", 0.1158, 0.0471, 0.2018], ["C", "2i", 0.1398, 0.1868, 0.8233], ["C", "2i", 0.1645, 0.869, 0.8992], ["C", "2i", 0.1966, 0.3203, 0.5605], ["C", "2i", 0.242, 0.0515, 0.8828], ["C", "2i", 0.2962, 0.2298, 0.4707], ["C", "2i", 0.3896, 0.7687, 0.6532], ["H", "2i", 0.0672, 0.3056, 0.1291], ["H", "2i", 0.106, 0.7832, 0.4503], ["H", "2i", 0.1898, 0.3111, 0.8121], ["H", "2i", 0.2032, 0.4583, 0.5477], ["H", "2i", 0.2363, 0.0794, 0.2304], ["H", "2i", 0.2495, 0.7065, 0.6714], ["H", "2i", 0.2818, 0.2791, 0.6133], ["H", "2i", 0.3625, 0.0834, 0.9115], ["H", "2i", 0.3621, 0.9043, 0.6425], ["H", "2i", 0.4793, 0.7411, 0.7048], ["O", "2i", 0.1032, 0.5107, 0.2844], ["O", "2i", 0.2102, 0.1116, 0.4354], ["O", "2i", 0.3871, 0.7437, 0.2975], ["O", "2i", 0.4939, 0.2999, 0.4353], ["N", "2i", 0.0358, 0.7332, 0.4103], ["S", "2i", 0.159, 0.6968, 0.3019], ["Br", "2i", 0.3111, 0.682, 0.9776]]}}, "values": {"formation_energy_eV_per_atom": -0.311, "energy_above_hull_meV_per_atom": 276, "cohesive_energy_eV_per_atom": 4.68, "band_gap_eV": 3.89, "gap_is_direct": false, "least_direct_gap_eV": 3.98, "density_g_per_cm3": 1.88, "volume_Å3_per_atom": 10.44, "magnetic_order": "none", "covalent_groups_of_non_metals_per_formula_unit": {"C9H10BrNO4S": 1}, "dimensions_of_bonding": 0, "is_polar": false, "nearest_neighbours_Å": {"H–N": 1.02, "C–H": 1.08, "C–O": 1.21, "C–C": 1.39, "O–S": 1.44, "C–Br": 1.9}, "neighbours": {"C1, C3, C4 and C7": "1 H at 1.08 Å and 2 C at 1.39 Å (C–C–C 119 to 120°)", "C2": "2 C at 1.39 Å (121° apart) and 1 S at 1.76 Å", "C5": "2 C at 1.39 Å (123° apart) and 1 Br at 1.90 Å", "C6": "2 H at 1.09 and 1.10 Å (107° apart), 1 N at 1.46 Å and 1 C at 1.50 Å (N–C–C 110°)", "C8": "2 O at 1.21 and 1.32 Å (125° apart) and 1 C at 1.50 Å", "C9": "3 H at 1.09 Å and 1 O at 1.44 Å", "H1, H3, H4, H5, H6, H7, H8, H9 and H10": "1 C at 1.08 to 1.10 Å", "H2": "1 N at 1.02 Å, facing 1 O at 1.89 Å (N–H···O 159°)", "O1 and O3": "1 S at 1.44 Å", "O2": "1 C at 1.21 Å", "O4": "2 C at 1.32 and 1.44 Å (117° apart)", "N": "1 H at 1.02 Å, 1 C at 1.46 Å and 1 S at 1.63 Å (C–N–S 118°)", "S": "2 O at 1.44 Å (120° apart), 1 N at 1.63 Å and 1 C at 1.76 Å", "Br": "1 C at 1.90 Å"}, "lowest_mixture_of_other_formulas": [{"formula": "H2O", "space_group": "R-3", "share_of_atoms": 0.346, "formation_energy_eV_per_atom": -1.067, "structure_is_from": "the Materials Project"}, {"formula": "C", "share_of_atoms": 0.327}, {"formula": "NH4Br", "space_group": "P-43m", "share_of_atoms": 0.231, "formation_energy_eV_per_atom": -0.6, "structure_is_from": "the Materials Project"}, {"formula": "CO2", "space_group": "Pa-3", "share_of_atoms": 0.058, "formation_energy_eV_per_atom": -1.384, "structure_is_from": "the Materials Project"}, {"formula": "S", "share_of_atoms": 0.038}], "energy_above_that_mixture_meV_per_atom": 276}, "measured": ["Measured at an unlisted temperature: a = 6.045 Å, b = 7.037 Å, c = 13.870 Å, α = 83.87°, β = 81.19° and γ = 87.03° (Arshad et al., Acta Crystallographica E, 2008; COD 2220235). The relaxed volume is 6.2% smaller. In the measured cell, the relaxed fractional coordinates put the farthest atom 0.56 Å from its measured place."], "notes_on_the_results": {"notes": ["DFT reaches this structure both by itself and after a learned potential has taken the relaxation's first steps. No distortion of lower symmetry was looked for, except any that an order of spins or orbitals brings, so the crystal may be unstable against one.", "Its volume ends 6% smaller than in the measured structure from which it began. The calculation leaves out thermal and zero-point expansion.", "The strongest bonds, judged by their lengths, form separate C₉H₁₀O₄NSBr groups, and the shortest contact between those is H–O at 1.89 Å. Between atoms other than H it is O–N at 2.87 Å.", "No moments survive from a start with parallel spins.", "The band gap is indirect, from the zone-boundary point k = (0, 0.5, 0) to the zone-boundary point k = (0.5, 0.5, 0.5). The least direct gap lies at the zone-boundary point k = (0.5, 0, 0.5). Here k is in the reciprocal axes of the conventional cell."]}, "run_times": {"relaxation_and_ground_state": ["The learned potential PET-MAD, first guess at the structure, which DFT may not use (52 atoms): 40 s on 4 vCPUs (AMD EPYC).", "r²SCAN+rVV10 single point, 2 runs (52 atoms, 24 k-points, spin-polarised): 11 to 12 s each on 16 vCPUs (AMD EPYC).", "r²SCAN+rVV10 relaxation, 5 runs (52 atoms): from 7 s (12 k-points, 2 steps) to 56 s (24 k-points, 17 steps) on 16 vCPUs, summing to 2.0 min.", "r²SCAN+rVV10 single point with band energies, 2 runs (52 atoms, 24 k-points): 24 s (bands at 87 k-points) and 29 s (bands at 52 k-points) on 16 vCPUs (AMD EPYC).", "Together these used 54 vCPU-minutes."]}}